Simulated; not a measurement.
{"formula": "SnP", "space_group": "Fm-3m", "property": "surface energy and work function", "of": {"face": "(1 1 0)", "termination": "half a plane of SnP, with SnP at 1.96 Å beneath it as cut"}, "method": {"name": "r²SCAN on a slab", "program": "dft", "known_error": "In our r²SCAN tests, work functions were 0.2 eV too low on average and up to 0.7 (37 faces of 16 crystals), and five elements' mean surface energies within 21% of measurement; compounds' are untested."}, "notes": ["The surface stress is rough: in our test on one face of a metal, it went from 0.8 to 1.9 N/m with the mesh and the thickness.", "The cut leaves half of one plane on each side, and a face that ends in a whole plane can have very different values.", "The cut breaks 18.4 Sn–P (2.78 Å) bonds per nm², for the two new faces together.", "The slab is bare and stoichiometric. A learned potential (PET-OMat) chose its cut and starting positions, from which r²SCAN relaxed it. A reconstruction may have been missed, and no other thickness was tried.", "The values leave out spin–orbit coupling.", "The remaining notes are on the crystal's structure and ground state.", "A real form can lie above another if it is made at high pressure or temperature. DFT can also misrank two forms, as r²SCAN puts rutile above anatase, and hcp Co above bcc."], "caution": "The crystal's structure or ground state is in some doubt; see the notes after the results.", "structure": {"cell": {"a": 5.552}, "sites": [["Sn", "4a", 0, 0, 0], ["P", "4b", 0.5, 0.5, 0.5]], "relaxed_in": "r²SCAN", "starting_structure": "a calculated one from the Materials Project", "slab": {"atoms": 32, "thickness_A": 15.7, "surface_cell": {"a": 5.55, "b": 7.85, "gamma": 90.0}}}, "values": {"surface_energy_J_per_m2": 0.61, "work_function_eV": 4.44, "tensile_surface_stress_averaged_over_directions_N_per_m": 0.8, "outer_atoms_move_out_from_slab_middle_A": {"Sn": -0.21, "P": 0.03}}, "ground_state": {"method": "r²SCAN", "program": "dft", "energy_above_hull_meV_per_atom": 56, "magnetic_order": "none"}, "notes_on_the_results": {"notes": ["Another cut of this face gives 0.61 J/m².", "The remaining notes are on the crystal's structure and ground state.", "The crystal lies 56 meV per atom above another structure of this formula, one from our own calculations in space group P-3."]}, "run_times": {"this_property": ["The learned potential PET-OMat, first guess at the structure, which DFT may not use (2 atoms): 10 s on 4 vCPUs (Intel Xeon).", "The learned potential PET-OMat, screening and relaxations of candidate slabs, 3 runs (at most 112 atoms): from 13 s (1 face) to 61 s (7 faces) on 16 vCPUs (AMD EPYC), summing to 93 s.", "r²SCAN relaxation in a fixed cell, 4 runs (cell with vacuum): from 11 s (10 atoms, 100 k-points, 6 steps) to 20 s (32 atoms, 35 k-points, 5 steps) on 16 vCPUs, summing to 59 s.", "r²SCAN single point, 6 runs: from 26 s (10 atoms, 196 k-points, cell with vacuum) to 69 s (2 atoms, 4,760 k-points) on 4 vCPUs (Intel Xeon), summing to 4.3 min.", "r²SCAN single point, 2 runs (cell with vacuum): 20 s (16 atoms, 140 k-points) and 80 s (32 atoms, 70 k-points) on 16 vCPUs (Intel Xeon).", "Together these used 85 vCPU-minutes.", "These runs were for 4 cuts of its faces together."]}}